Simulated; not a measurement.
{"series": "Capture at the (+3/+2) level of defects on a site of C in 4H-SiC", "what_changes": "the atom that is put in", "about": "These values are gathered from the members' own records, and the series may have further members that aren't given here. A pair of members is compared in the methods that have both. The methods disagree on it if two put it in opposite orders, each by more than any stated margin, and it's otherwise too close to tell if one is within that margin. Signs are counted likewise. A percentage is null where the mean size is within the margin. Agreement between methods doesn't show that they're right.", "quantities": [{"quantity": "the level above the valence band, in eV", "methods_and_checks": ["DFT, in supercells of 120 to 224 sites, with the screened hybrid HSE06, r²SCAN with 1/ε∞ of exact exchange (DD-r²SCAN), the middle-range hybrid HISS and plain r²SCAN. Each has its own band edges and its own curves, along the line between the two charges' minima. A small v is a vacancy. HSE06's levels passed their lab check, missing 55 measured ones, mostly in Si, Ge and GaN, by 0.13 eV on average (10% of the gap), while HISS's and r²SCAN's failed it. HSE06's differences within a host missed by 0.14 eV, nearly their own mean size, its only three in oxides were about 0.4 eV too shallow, and no gate oxide or silicon nitride was checked."], "members": [{"member": "Be_C", "note": "It lies on the quasi-cubic site of C. Its own record has further notes. In Be_C(+3), Be has left its site. In Be_C(+2), Be has left its site.", "DD-r²SCAN": 0.99, "HISS": 1.12, "r²SCAN": 0.47}, {"member": "F_C", "note": "It lies on the quasi-cubic site of C. +2 is never the stable charge. Its own record has further notes.", "DD-r²SCAN": 1.3, "HISS": 1.6, "r²SCAN": 0.74}, {"member": "Al_C", "note": "It lies on the quasi-cubic site of C. Its own record has further notes. The search for starts, in HSE06 or r²SCAN, met a state well under its own lowest Al_C(+2), at this charge or another, in which the host had rearranged further or another defect had formed. That state wasn't taken as a start.", "DD-r²SCAN": 0.81, "HISS": 0.9, "r²SCAN": 0.32}, {"member": "Cl_C", "note": "It lies on the hexagonal site of C. Its own record has further notes.", "DD-r²SCAN": 1.87, "HISS": 2.15, "r²SCAN": 1.31}]}, {"quantity": "the mean of the two charges' relaxation energies, in eV", "methods_and_checks": ["DFT, in supercells of 120 to 224 sites, with the screened hybrid HSE06, r²SCAN with 1/ε∞ of exact exchange (DD-r²SCAN), the middle-range hybrid HISS and plain r²SCAN. Each has its own band edges and its own curves, along the line between the two charges' minima. A small v is a vacancy. These missed their lab check: 20 in HSE06, mostly in GaN, were too large by 0.17 eV on average (53% of their mean), as an offset and not a factor, though changes within a host were good to 28%."], "members": [{"member": "Be_C", "note": "It lies on the quasi-cubic site of C. Its own record has further notes. In Be_C(+3), Be has left its site. In Be_C(+2), Be has left its site.", "DD-r²SCAN": 0.7, "HISS": 0.8, "r²SCAN": 0.63}, {"member": "F_C", "note": "It lies on the quasi-cubic site of C. +2 is never the stable charge. Its own record has further notes.", "DD-r²SCAN": 0.63, "HISS": 0.64, "r²SCAN": 0.53}, {"member": "Al_C", "note": "It lies on the quasi-cubic site of C. Its own record has further notes.", "DD-r²SCAN": 0.47, "HISS": 0.51, "r²SCAN": 0.41}, {"member": "Cl_C", "note": "It lies on the hexagonal site of C. Its own record has further notes.", "DD-r²SCAN": 0.57, "HISS": 0.59, "r²SCAN": 0.48}]}, {"quantity": "the classical barrier to capturing an electron, in eV, where the level is in the gap and the curves give one under 2.5", "methods_and_checks": ["DFT, in supercells of 120 to 224 sites, with the screened hybrid HSE06, r²SCAN with 1/ε∞ of exact exchange (DD-r²SCAN), the middle-range hybrid HISS and plain r²SCAN. Each has its own band edges and its own curves, along the line between the two charges' minima. A small v is a vacancy. These missed their lab check: half of 16 in HSE06 were 0.12 to 2.3 eV where the measured activation energy is under 0.09, so a high one doesn't show that the real capture is slow."], "members": [{"member": "Be_C", "note": "It lies on the quasi-cubic site of C. Its own record has further notes. In Be_C(+3), Be has left its site. In Be_C(+2), Be has left its site. HSE06's, DD-r²SCAN's, HISS's and r²SCAN's rest on an extended curve."}, {"member": "F_C", "note": "It lies on the quasi-cubic site of C. +2 is never the stable charge. Its own record has further notes. HSE06's is not found, as the level stops moving."}, {"member": "Al_C", "note": "It lies on the quasi-cubic site of C. Its own record has further notes. HSE06's, DD-r²SCAN's and r²SCAN's rest on an extended curve."}, {"member": "Cl_C", "note": "It lies on the hexagonal site of C. Its own record has further notes. HSE06's is not found, as the level stops moving. In HSE06 the carrier moves to other atoms on the way to the conduction band, and the curves follow it."}]}, {"quantity": "the classical barrier to capturing a hole, in eV, where the level is in the gap and the curves give one under 2.5", "methods_and_checks": ["DFT, in supercells of 120 to 224 sites, with the screened hybrid HSE06, r²SCAN with 1/ε∞ of exact exchange (DD-r²SCAN), the middle-range hybrid HISS and plain r²SCAN. Each has its own band edges and its own curves, along the line between the two charges' minima. A small v is a vacancy. These missed their lab check: half of 16 in HSE06 were 0.12 to 2.3 eV where the measured activation energy is under 0.09, so a high one doesn't show that the real capture is slow."], "members": [{"member": "Be_C", "note": "It lies on the quasi-cubic site of C. Its own record has further notes. In Be_C(+3), Be has left its site. In Be_C(+2), Be has left its site.", "DD-r²SCAN": 0.04, "HISS": 0.06, "r²SCAN": 0.01}, {"member": "F_C", "note": "It lies on the quasi-cubic site of C. +2 is never the stable charge. Its own record has further notes.", "r²SCAN": 0.0}, {"member": "Al_C", "note": "It lies on the quasi-cubic site of C. Its own record has further notes.", "DD-r²SCAN": 0.08, "r²SCAN": 0.0}, {"member": "Cl_C", "note": "It lies on the hexagonal site of C. Its own record has further notes."}]}]}